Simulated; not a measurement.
{"formula": "CsCuCl2F", "space_group": "I4/mmm", "property": "Bader charges", "method": {"name": "r²SCAN+U+rVV10 (U = 3 eV on Cu), with Bader's analysis of the density", "program": "our DFT code", "known_error": "In our tests on over 100 crystals, our DFT code's and VASP's mean charges of an element differed by 0.01 e in the median, and by about 0.3 e at most, in perchlorates, where our DFT code's match a calculation with all the electrons."}, "notes": ["Sites are numbered by element in the order of the structure's list, and are given only where an element's atoms differ by 0.05 e or more.", "A Bader charge is not an oxidation state: in a salt it's usually smaller, and in an alloy it also counts how the atoms share the space.", "Our own script averages the atoms' charges, and gives any maximum of the density on a bond between two like atoms of a non-metal or metalloid to those atoms.", "The remaining notes are on the crystal's structure and ground state.", "In our tests on five chlorides and bromides, the gap in r²SCAN with a U was up to 1.5 eV too narrow. We have tested no fluoride, whose gap may be several eV too narrow.", "r²SCAN+U+rVV10 can choose the wrong magnetic order, or give one to a crystal that really has none."], "structure": {"cell": {"a": 6.854, "c": 9.889}, "sites": [["Cs", "4d", 0, 0.5, 0.25], ["Cu", "2a", 0, 0, 0], ["Cu", "2b", 0, 0, 0.5], ["Cl", "8h", 0.2342, 0.2342, 0], ["F", "4e", 0, 0, 0.316]], "relaxed_in": "r²SCAN+U+rVV10 (U = 3 eV on Cu)", "starting_structure": "a calculated one, made by putting other elements into a structure from the Materials Project or the Crystallography Open Database and relaxing it with the learned potential PET-OMat"}, "values": {"mean_charges_e": {"Cs": 0.88, "Cu": 1.13, "Cl": -0.63, "F": -0.75}, "charges_of_unlike_sites_e": {"Cu1": 1.0, "Cu2": 1.26}, "mean_basin_volumes_Å3": {"Cs": 34.2, "Cu": 11.5, "Cl": 26.5, "F": 17.3}}, "ground_state": {"method": "r²SCAN+U+rVV10", "program": "our DFT code", "energy_above_hull_meV_per_atom": 66, "magnetic_order": "antiferromagnetic"}, "run_times": {"this_property": ["Our DFT code, r²SCAN+U+rVV10 single point with Bader charges (20 atoms, 100 k-points, spin-polarised): 41 s on 16 vCPUs (Intel Xeon)."]}}